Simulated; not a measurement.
{"formula": "SrS3O9", "space_group": "P2_1", "property": "a calculation that gave no result", "of": {"calculation": "a switching path"}, "method": {"name": "a switching path, for the crystal as relaxed in r²SCAN", "program": "The DFT code for the ground state"}, "notes": ["The remaining notes are on the crystal's structure and ground state.", "The gap in r²SCAN is typically 20 to 30% too narrow, by our tests."], "caution": "Some of these results are doubtful; see the notes after them.", "structure": {"cell": {"a": 7.148, "b": 7.63, "c": 8.639, "beta": 125.76}, "sites": [["Sr", "2a", 0.072, 0, 0.3409], ["S", "2a", 0.055, 1.0012, 0.7429], ["S", "2a", 0.3063, 0.3975, 0.2221], ["S", "2a", 0.4626, 0.8457, 0.178], ["O", "2a", 0.0729, 0.8232, 0.6951], ["O", "2a", 0.2013, 0.5246, 0.3095], ["O", "2a", 0.1754, 0.4395, 1.0213], ["O", "2a", 0.0475, 0.1339, 0.6187], ["O", "2a", 0.2781, 0.2213, 0.2657], ["O", "2a", 0.2167, 1.0451, 0.9436], ["O", "2a", 0.3544, 0.854, 0.2761], ["O", "2a", 0.335, 0.4553, 0.7405], ["O", "2a", 0.5417, 0.46, 0.332]], "relaxed_in": "r²SCAN", "starting_structure": "a calculated one from the Alexandria database"}, "ground_state": {"method": "r²SCAN", "program": "dft", "energy_above_hull_meV_per_atom": 21, "magnetic_order": "none"}, "notes_on_the_results": {"notes": ["Those differ slightly, which adds to the error of any difference between the runs, and can by itself fail a check.", "The polarisation would be the change from a reference, a non-polar structure halfway to the reversed crystal, and each near one that DFT was given couldn't be relaxed, or changed too far as it relaxed. The search went on to far references, which take a large shear, or a shift of over 1.2 Å for some atom or 0.56 Å as a root mean square. Their paths' values are printed only for comparison, since a real crystal may well not switch by so long a route. A far one, in space group P2_12_12, lies 428 meV per atom above the crystal. Its unrelaxed path's barrier is 824 meV per atom, and it carries 6.8 μC/cm². A far one, in space group C222_1, lies 224 meV per atom above the crystal. It gives no polarisation, since on the way to it the gap closes, or falls under 0.15 eV, in r²SCAN (whose gaps are usually too narrow). Of six far references that were found, DFT was given only the two that a learned potential, PET-OMat, chose after relaxing each itself. No value here is the potential's.", "The remaining notes are on the crystal's structure and ground state.", "The crystal's relaxation moved far from the starting structure."]}, "run_times": {"this_calculation": ["r²SCAN relaxation, 8 runs (26 atoms): from 7 s (24 k-points, 2 steps) to 1.9 min (30 k-points, 23 steps) on 16 vCPUs, summing to 5.1 min.", "r²SCAN single point, 3 runs (26 atoms): from 11 s (120 k-points) to 13 s (96 k-points) on 16 vCPUs, summing to 37 s.", "The learned potential PET-OMat, screening of polarisation-switching paths (26 atoms, 6 paths): 45 s on 4 vCPUs (Intel Xeon).", "r²SCAN single point with band energies, 6 runs (26 atoms): from 8 s (72 k-points, bands at 26 k-points) to 23 s (36 k-points, bands at 17 k-points) on 16 vCPUs, summing to 1.7 min.", "r²SCAN single point with Berry-phase polarisation, 25 runs (26 atoms, 5×5×5 k-mesh): 10 to 81 s each on 16 vCPUs, summing to 11 min.", "r²SCAN single point with Berry-phase polarisation, 2 runs (26 atoms, 5×5×5 k-mesh): 38 to 42 s each on 16 vCPUs (AMD EPYC).", "r²SCAN single point with Berry-phase polarisation, stopped by an error, 2 runs (26 atoms, 5×5×5 k-mesh): 44 s to 2.3 min each on 16 vCPUs.", "Together these used 6.1 vCPU-hours."]}}